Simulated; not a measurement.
{"formula": "BaScO2F", "space_group": "P4/mmm", "property": "elastic stiffness", "method": {"name": "r²SCAN, from the stresses under strains of about 1% with the atoms relaxed, at 0 K", "program": "dft", "known_error": "In our tests of r²SCAN on semiconductors and insulators without moments, the bulk modulus was typically 6% from the measured one (167 crystals), and the shear modulus 4%, mostly too high (57)."}, "notes": ["The constants are the independent ones, in Voigt's notation, with x along a and y in the plane of a and b.", "The first three moduli are a polycrystal's, as Hill's means of Reuss's and Voigt's bounds, and they give the sound speeds and the Debye temperature. The hydrostatic bulk modulus is a single crystal's, in the limit of zero pressure. The minimum conductivity is Cahill's estimate of what vibrations alone would carry in the same solid fully disordered, at high temperature, and isn't the crystal's.", "An elastically stable crystal can still have unstable vibrations.", "The remaining notes are on the crystal's structure and ground state.", "The gap in r²SCAN is typically 20 to 30% too narrow, by our tests."], "structure": {"cell": {"a": 4.164, "c": 4.161}, "sites": [["Ba", "1a", 0, 0, 0], ["Sc", "1d", 0.5, 0.5, 0.5], ["O", "2e", 0, 0.5, 0.5], ["F", "1c", 0.5, 0.5, 0]], "relaxed_in": "r²SCAN", "starting_structure": "a calculated one from the Alexandria database"}, "values": {"bulk_modulus_GPa": 128, "shear_modulus_GPa": 80.2, "young_modulus_GPa": 199, "poisson_ratio": 0.24, "elastically_stable": true, "elastic_constants_GPa": {"C11": 252, "C12": 89.4, "C13": 57.7, "C33": 245, "C44": 65.7, "C66": 94.2}, "density_g_per_cm3": 5.37, "hydrostatic_bulk_modulus_GPa": 128, "bulk_modulus_bounds_GPa": [128, 129], "shear_modulus_bounds_GPa": [78.9, 81.4], "universal_anisotropy_index": 0.16, "bulk_over_shear_modulus": 1.6, "young_moduli_along_x_y_z_GPa": [214, 214, 225], "linear_compressibilities_along_x_y_z_per_TPa": [2.43, 2.43, 2.94], "longitudinal_sound_speed_km_per_s": 6.62, "transverse_sound_speed_km_per_s": 3.86, "mean_sound_speed_km_per_s": 4.29, "debye_temperature_K": 524, "minimum_lattice_thermal_conductivity_W_per_m_K": 1.3}, "ground_state": {"method": "r²SCAN", "program": "dft", "energy_above_hull_meV_per_atom": 75, "magnetic_order": "none"}, "run_times": {"this_property": ["r²SCAN relaxation in a fixed cell for the elastic constants, 4 runs (5 atoms, 250 k-points, 1 step): 7 to 10 s each on 4 vCPUs (AMD EPYC), summing to 32 s."]}}